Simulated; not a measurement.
{"formula": "BaAg2SiTe2Se2", "space_group": "C2", "property": "orbital make-up of the electronic states", "method": {"name": "r²SCAN+rVV10, with Löwdin's projections of the states", "program": "our DFT code", "known_error": "In our tests on 61 crystals, our DFT code and VASP agreed within 0.05 eV on a centre and 1 point on a share nine times in ten, but another choice of orbitals often changes a share by 10 to 60% of itself, and typically moves a centre by 0.1 eV, or by 0.3 for an early metal's d and 0.7 for a metal's p."}, "notes": ["Our DFT code projects the states on free atoms' orbitals, made orthogonal by Löwdin's method, and our own script averages over energy, so counts and shares are approximate.", "A shell's centre is the mean energy of the middle 80% of its filled states, over all its element's atoms, and its marks are the means around their 10% and 90% points. Its count includes its share of the bonds, so a formally empty shell has one too.", "The shares of the highest filled and the lowest empty state are means over any states that are degenerate with them. Those within 0.3 eV can differ, since a flatter band nearby can outweigh that state.", "The rest of the states lies in shells that aren't named, such as most elements' outer s, or in no orbital, as between the atoms. Most metals' empty p shells aren't projected on, so their neighbours' counts and shares take in part of that weight.", "The empty d shell of Ba is projected on for the shares, and not for the counts.", "The d shell of Ba is wide enough to take in part of the neighbours' states, so its weight in the filled states can be too high.", "These states are calculated without spin–orbit coupling, which would split Ba 5p, Se 4p and Te 5p.", "The remaining notes are on the crystal's structure and ground state.", "r²SCAN+rVV10 puts Cu's and Ag's filled d levels too high, so such a compound's gap is typically 0.6 to 1.1 eV too narrow, and can close."], "values": {"filled_shells": {"Ag 4d": {"electrons_per_atom": 9.9, "centre_eV": -4.54, "lower_mark_eV": -5.4, "upper_mark_eV": -3.2}, "Ba 5p": {"electrons_per_atom": 6.0, "centre_eV": -13.98, "lower_mark_eV": -14.4, "upper_mark_eV": -13.3}, "Si 3p": {"electrons_per_atom": 2.4, "centre_eV": null, "lower_mark_eV": null, "upper_mark_eV": -3.2}, "Te 5s": {"electrons_per_atom": 1.8, "centre_eV": -11.77, "lower_mark_eV": -12.7, "upper_mark_eV": -7.4}, "Te 5p": {"electrons_per_atom": 4.7, "centre_eV": -3.21, "lower_mark_eV": -6.0, "upper_mark_eV": -1.5}, "Se 4p": {"electrons_per_atom": 4.8, "centre_eV": -3.54, "lower_mark_eV": -6.2, "upper_mark_eV": -1.6}}, "shares_within_0.3_eV_of_the_valence_band_top_percent": {"Se 4p": 43, "Te 5p": 31, "Ag 4d": 20, "Si 3p": 1, "Ba 5d": 1, "the rest": 5}, "shares_within_0.3_eV_of_the_conduction_band_bottom_percent": {"Ba 5d": 26, "Te 5p": 16, "Se 4p": 14, "Ag 4d": 2, "Si 3p": 2, "the rest": 39}, "shares_of_the_highest_filled_state_percent": {"Se 4p": 44, "Te 5p": 31, "Ag 4d": 20, "the rest": 4}, "shares_of_the_lowest_empty_state_percent": {"Ba 5d": 29, "Te 5p": 15, "Se 4p": 14, "Ag 4d": 2, "Si 3p": 1, "the rest": 39}}, "structure": {"cell": {"a": 10.027, "b": 8.425, "c": 7.299, "beta": 132.49}, "sites": [["Ag", "2a", 0, 0, 0], ["Ag", "2a", 0, 0.3561, 0], ["Ba", "2b", 0, 0.6536, 0.5], ["Si", "2b", 0, 0.1374, 0.5], ["Te", "4c", 0.2028, 0.3061, 0.8869], ["Se", "4c", 0.1829, -0.0114, 0.4885]], "relaxed_in": "r²SCAN+rVV10", "starting_structure": "a calculated one from the Open Quantum Materials Database"}, "ground_state": {"method": "r²SCAN+rVV10", "program": "our DFT code", "energy_above_hull_meV_per_atom": 39, "magnetic_order": "none"}, "notes_on_the_results": {"notes": ["Part of Si 3p lies far down, among the s bands, which pull its lower mark down to −13.3 eV, and can pull its centre too, which comes out at −6.50 eV, so neither is given as a value.", "Energies are from the valence-band top, and states are counted down to −12 eV, or −17 for Ba 5p, Si 3p, Te 5s, Te 5p and Se 4p. A shell may have gaps between its marks, so its centre is a mean and needn't be a level. Weight in a distant band can pull a mark far out, and the centre too.", "The highest energy at which Ba 5p holds most of the states is −13.73 eV, with no empty range between that and the next filled states."]}, "run_times": {"this_property": ["Our DFT code, r²SCAN+rVV10 single point with density of states, 2 runs (8 atoms, 6×6×6 k-mesh, 11×11×11 k-mesh for the density of states): 69 to 75 s each on 16 vCPUs (AMD EPYC).", "Of these, the runs added for the analysis of the shells (methods run: r²SCAN+rVV10) used 20 vCPU-minutes.", "Of these, the runs added for the analysis of the band edges (methods run: r²SCAN+rVV10) used 18 vCPU-minutes.", "A calculation may also rest on runs that weren't added for it."]}}